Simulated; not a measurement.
{"formula": "CuCl2", "space_group": "C2/m", "property": "lattice thermal conductivity", "of": {"temperature_K": 300}, "method": {"name": "the phonons' Boltzmann equation with three-phonon, four-phonon and isotope scattering but none by spins, and wave-like tunnelling between branches, on forces from r²SCAN+rVV10", "program": "The DFT code, phono3py 4.13 and FourPhonon 1.3, with our own scripts for the force constants", "known_error": "In our test of r²SCAN+rVV10 near 300 K on 14 crystals of layers or chains, and none of molecules, it was typically a factor of 1.4 from the measured value, and mostly too high. None of those was a metal or a magnet, or held hydrogen."}, "notes": ["The conductivity is a mean over directions, for the perfect lattice as it is at 0 K, whether or not that survives to this temperature.", "The force constants were fitted to the forces in 76 randomly displaced supercells, with Born charges found by perturbation theory with PBEsol+U, on the crystal as relaxed in that, with a U of 7 eV on Cu.", "Across weak bonds the value is the least sure: in three layered crystals, other random supercells moved it by 11 to 24%, and the ratio of the best direction to the worst by up to 37%.", "The strongest bonds set the cubic forces' share, which says little of a loosely held atom.", "The carriers' medians are weighted by the heat that each mode carries, and that of the free path needn't be the product of the other two. These medians follow whichever modes still carry the heat, so more scattering can raise them.", "The carriers' speed along a direction is only its part that way, and the figures that name no direction are of the mean.", "Branches are counted from the lowest at each wavevector.", "The phonons' mesh has 5,566 wavevectors, and a listed mode's share of the heat is that of all its equivalent wavevectors together. The modes nearest Γ also stand for the longer waves that the mesh misses, so their shares, and those of the lowest frequencies, depend on the mesh. The four-phonon rates are sampled at random, so the lifetime and share of a mode that is scattered mostly that way can be far off.", "Tunnelling between branches is in the conductivity, and is left out of the shares of the heat and of the medians.", "The grains' walls are taken to scatter every phonon. The values by axis within one grain include tunnelling.", "The heat capacity and the diffusivity too are the vibrations' alone.", "Wavevectors q are in the reciprocal axes of the conventional cell.", "The remaining notes are on the crystal's structure and ground state.", "Without a U, the gap in r²SCAN+rVV10 of a compound with moments on an open d shell can be several times too narrow.", "r²SCAN+rVV10 can choose the wrong magnetic order, or give one to a crystal that really has none."], "caution": "Some of these results are doubtful; see the notes after them.", "structure": {"cell": {"a": 6.756, "b": 3.289, "c": 6.544, "beta": 118.97}, "sites": [["Cu", "2a", 0, 0, 0], ["Cl", "4i", 0.2715, 0, 0.7626]], "relaxed_in": "r²SCAN+rVV10", "starting_structure": "a measured one from the Crystallography Open Database"}, "values": {"conductivity_W_per_m_K": 5.2, "conductivity_by_axis_W_per_m_K": {"a": 1.7, "b": 13, "c": 0.83}, "principal_conductivities_W_per_m_K": [0.66, 1.7, 13], "isotopically_pure_conductivity_W_per_m_K": 5.2, "conductivity_in_100_nm_grains_W_per_m_K": 3.8, "conductivity_by_axis_within_one_100_nm_grain_W_per_m_K": {"a": 1.4, "b": 9.6, "c": 0.64}, "frequency_below_which_heat_is_carried_in_100_nm_grains_cm-1": {"50%": 78, "90%": 153}, "percent_of_heat_by_the_lowest_three_branches_in_100_nm_grains": 64, "lattice_thermal_diffusivity_mm2_per_s": 2.8, "isochoric_heat_capacity_MJ_per_m3_K": 1.82, "heat_carriers": {"median_free_path_nm": 18, "median_speed_km_per_s": 3.5, "median_lifetime_ps": 5.3, "percent_of_heat_capacity_that_carries_half_the_heat": 2.4}, "heat_carriers_along_the_best_direction": {"median_speed_km_per_s": 4.0, "median_lifetime_ps": 5.0, "percent_of_heat_capacity_that_carries_half_the_heat": 1.6}, "heat_carriers_along_the_worst_direction": {"median_speed_km_per_s": 1.1, "median_lifetime_ps": 13, "percent_of_heat_capacity_that_carries_half_the_heat": 0.32}, "frequency_below_which_heat_is_carried_cm-1": {"50%": 60, "90%": 145}, "percent_of_heat_by_frequency_cm-1": {"0 to 40": 29, "40 to 60": 21, "60 to 80": 12, "80 to 100": 7, "100 to 120": 12, "120 to 140": 8, "140 to 160": 5, "160 to 180": 2, "over 180": 4}, "percent_of_heat_by_branch": {"1": 9, "2": 22, "3": 41, "4": 15, "5": 9, "6": 2, "7 to 9": 2}, "modes_that_carry_the_most_heat": [{"branch": 3, "at": "q = (0, 1/23, 0)", "equivalent_wavevectors": 2, "frequency_cm-1": 27, "speed_km_per_s": 6.0, "lifetime_ps": 120, "percent_of_heat": 3.7}, {"branch": 3, "at": "q = (0, 1/23, 1/11)", "equivalent_wavevectors": 4, "frequency_cm-1": 28, "speed_km_per_s": 5.7, "lifetime_ps": 59, "percent_of_heat": 3.0}, {"branch": 3, "at": "q = (1/11, 1/23, 0)", "equivalent_wavevectors": 4, "frequency_cm-1": 29, "speed_km_per_s": 5.5, "lifetime_ps": 42, "percent_of_heat": 2.0}, {"branch": 3, "at": "q = (1/11, 1/23, −1/11)", "equivalent_wavevectors": 4, "frequency_cm-1": 29, "speed_km_per_s": 5.5, "lifetime_ps": 37, "percent_of_heat": 1.7}, {"branch": 3, "at": "q = (1/11, 2/23, 0)", "equivalent_wavevectors": 4, "frequency_cm-1": 54, "speed_km_per_s": 5.7, "lifetime_ps": 31, "percent_of_heat": 1.2}, {"branch": 3, "at": "q = (1/11, 2/23, −1/11)", "equivalent_wavevectors": 4, "frequency_cm-1": 54, "speed_km_per_s": 5.7, "lifetime_ps": 30, "percent_of_heat": 1.2}, {"branch": 3, "at": "q = (0, 2/23, 1/11)", "equivalent_wavevectors": 4, "frequency_cm-1": 53, "speed_km_per_s": 5.7, "lifetime_ps": 29, "percent_of_heat": 1.2}, {"branch": 3, "at": "q = (0, 2/23, 0)", "equivalent_wavevectors": 2, "frequency_cm-1": 53, "speed_km_per_s": 5.8, "lifetime_ps": 38, "percent_of_heat": 0.8}], "heat_capacity_weighted_anharmonic_linewidth_percent_of_frequency": 4.2, "that_linewidth_without_four_phonon_scattering_percent": 2.1, "cubic_forces_at_classical_thermal_displacements_percent_of_harmonic": 21, "four_phonon_percent_of_heat_carrying_phonons_scattering": 24, "tunnelling_percent_of_conductivity": 2}, "measured": ["Measured: thermal conductivity 5.4 W/(m K) (monoclinic, polycrystal, 298 K)."], "ground_state": {"method": "r²SCAN+rVV10", "program": "dft", "energy_above_hull_meV_per_atom": 0, "magnetic_order": "antiferromagnetic"}, "notes_on_the_results": {"notes": ["The direction of the lowest principal value lies 5° from the normal to a and b.", "The forces are those of the antiferromagnetic state that was calculated, at 0 K. Its spins then have less symmetry than the crystal, so the fit averages the force constants over their domains, and misses the harmonic forces by 1.3%. Heat that the spins carry is left out, and so is their scattering of phonons. That scattering would lower the lattice's part, above all where the spins are disordered. In our test at 300 K, MnF₂, MnO and MnTe, and NiO and Fe₂O₃ with a U, came out at 0.7 to 1.4 times their measured conductivities, but Cr₂O₃ at 3.4 times.", "The conductivity would be 53% higher without four-phonon scattering, and 7% lower in the relaxation-time approximation. The rise without four-phonon scattering is more than those collisions' share suggests, partly since it rests on modes with little other scattering, which are sampled coarsely.", "Our own correction for the longest sound waves, which phono3py's mesh samples poorly, gives 6% of the conductivity.", "By the fitted force constants, the lowest optical mode at Γ is 100 cm⁻¹, moving the atoms mostly along a, with 53% of its kinetic energy on Cu and 47% on Cl; and the lowest mode of the waves that double the cell, at q = (0, 0, 1/2), is 23 cm⁻¹, moving the atoms mostly along b, with 52% of its kinetic energy on Cl and 48% on Cu. Under 40 cm⁻¹ the fit can be off by tens of cm⁻¹, and can hide a weak instability. A mode can be low because its atoms are heavy, so these shares needn't show which atom is held most loosely.", "At 300 K its phonons are strongly damped. Heat then also shifts their frequencies, which is left out, and can change the value by a third or more.", "A separate calculation of its harmonic spectrum, by frozen waves, found no imaginary mode at its own wavevectors.", "The remaining notes are on the crystal's structure and ground state.", "Learned potentials relaxed some other structures of this formula and put them higher, and DFT didn't calculate them, so one may still be lower.", "A non-collinear magnetic order, of which none was calculated, is likely to be lower."]}, "run_times": {"this_property": ["Drawing of randomly displaced supercells: 1 s on 4 vCPUs (AMD EPYC).", "r²SCAN+rVV10 single point, 80 runs (spin-polarised): from 10 s (36 atoms, 2×2×2 k-mesh) to 50 s (60 atoms, 12 k-points) on 16 vCPUs, summing to 33 min.", "PBEsol+U single point, 4 runs (12 atoms, spin-polarised): from 8 s (24 k-points, light settings) to 16 s (45 k-points) on 4 vCPUs (AMD EPYC), summing to 49 s.", "PBEsol+U search for the lowest filling of the orbitals, 2 runs (12 atoms, 12 k-points, spin-polarised, light settings): 5 to 10 s each on 4 vCPUs (AMD EPYC).", "PBEsol+U relaxation, 3 runs (12 atoms, spin-polarised): from 11 s (75 k-points, 2 steps) to 20 s (80 k-points, 9 steps) on 16 vCPUs (AMD EPYC), summing to 47 s.", "PBEsol+U single point with band energies, 3 runs (12 atoms, 160 k-points, spin-polarised): from 14 s (bands at 30 k-points) to 25 s (bands at 98 k-points) on 16 vCPUs, summing to 59 s.", "PBEsol+U DFPT permittivity and Born charges with their ground state (12 atoms, 96 k-points, 294-point k-mesh for the density and further k-points of its own for the field's response, spin-polarised): 2.9 min on 16 vCPUs (AMD EPYC).", "phono3py and FourPhonon, phonon Boltzmann transport with three-phonon scattering and randomly sampled four-phonon processes, after a fit of force constants to given forces (3 atoms, 5,566 three-phonon q-points): 12 min on 16 vCPUs (AMD EPYC).", "Together these used 13 vCPU-hours."]}}